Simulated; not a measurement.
{"formula": "PbVO3Cl", "space_group": "Pnma", "property": "relaxed structure and ground state", "method": {"name": "optB88-vdW", "program": "VASP 6.6.1", "in_general": "The crystal is relaxed with density functional theory in VASP, a plane-wave PAW code, using optB88-vdW, a nonlocal van der Waals functional, with spin. DFT starts from a learned potential's guess (PET-MAD or PET-OMat) where that lies near the starting structure, and from the starting structure too where the guess goes far. A few collinear magnetic orders are tried wherever a moment survives, and the relaxation keeps the starting symmetry unless such an order lowers it. All this is at 0 K, for perfectly ordered crystals, without zero-point energy, spin–orbit coupling or a Hubbard U. VASP gives the energies, forces and stresses, and our own optimiser moves the atoms and the cell, with the stress corrected for the finite cutoff.", "caveats": ["Spin–orbit coupling, which is left out, may narrow this gap. In our tests on 186 insulators with lead, pooled over methods from PBE and r²SCAN to hybrids and G₀W₀, it took 0.3 eV off the gap in the median, and up to 1.4."]}, "values": {"volume_Å3_per_atom": 16.07, "density_g_per_cm3": 5.88, "formation_energy_eV_per_atom": -2.119, "band_gap_eV": 2.07, "least_direct_gap_eV": 2.17, "magnetic_order": "none"}, "structure": {"cell": {"a": 10.133, "b": 5.296, "c": 7.185}, "sites": [["Pb", "4c", 0.1729, 0.25, 0.1043], ["V", "4c", 0.027, 0.25, 0.5693], ["O", "4c", 0.1383, 0.25, 0.7323], ["O", "8d", 0.0892, 0.0063, 0.3882], ["Cl", "4c", 0.3935, 0.25, 0.4451]], "relaxed_in": "optB88-vdW", "starting_structure": "a measured one from the Crystallography Open Database", "before_relaxation": {"space_group": "Pnma", "cell": {"a": 10.022, "b": 5.287, "c": 7.171}, "sites": [["Pb", "4c", 0.1701, 0.25, 0.1154], ["V", "4c", 0.0274, 0.25, 0.5681], ["O", "4c", 0.1401, 0.25, 0.7284], ["O", "8d", 0.0892, 0.0084, 0.3867], ["Cl", "4c", 0.3951, 0.25, 0.447]]}}, "measured": ["Measured at 153 K: a = 10.022 Å, b = 5.287 Å and c = 7.171 Å (Sahin and Emirdag-Eanes, Zeitschrift für Kristallographie - New Crystal Structures 222, 159, 2007; COD 8102966). The relaxed volume is 1.5% larger. In the measured cell, the relaxed fractional coordinates put every atom within 0.09 Å of its measured place."], "notes_on_the_results": {"notes": ["Relaxed PbVO₃Cl: space group Pnma, 24 atoms in the primitive cell, 16.07 Å³ per atom, 5.88 g/cm³", "Neighbours: Pb has 3 O (2 at 2.56 and 1 at 2.70 Å) and 4 Cl (1 at 2.85, 2 at 2.96 and 1 at 3.32 Å) [4 more O at 3.17 to 3.39 Å]. V has 5 O (1 at 1.63, 2 at 1.82 and 2 at 1.94 Å) [VO₅ square pyramid]. O1 has 1 V at 1.63 Å and 1 Pb at 2.70 Å (V–O–Pb 144°). O2 has 2 V at 1.82 and 1.94 Å (100° apart) and 1 Pb at 2.56 Å. Cl has 4 Pb (1 at 2.85, 2 at 2.96 and 1 at 3.32 Å). The shortest V–V distance is 2.88 Å and Pb–V 3.65 Å.", "The strongest bonds, judged by their lengths, form layers, and the shortest contact between those is Pb–O at 3.17 Å.", "DFT ends in this structure both from the starting structure and from a learned potential's guess.", "Formation energy: −2.119 eV per atom, from fcc Pb (space group Fm-3m), bcc V (space group Im-3m), O₂ molecules and Cl₂ molecules.", "Magnetism: no moments survive from a start with parallel spins.", "Band gap (optB88-vdW): 2.07 eV, indirect, from a point near k = (0.26, 0, 0) to the zone-boundary point k = (0.5, 0, 0.5). The least direct gap is 2.17 eV, at a point near k = (0.13, 0, 0). Spin–orbit coupling, which is left out, may narrow this gap. In our tests on 186 insulators with lead, pooled over methods from PBE and r²SCAN to hybrids and G₀W₀, it took 0.3 eV off the gap in the median, and up to 1.4. Here k is in the reciprocal axes of the conventional cell."]}, "run_times": {"this_calculation": ["The learned potential PET-OMat, first guess at the structure, which DFT may not use (24 atoms): 11 s on 4 vCPUs (AMD EPYC).", "VASP, optB88-vdW single point, 2 runs (24 atoms, spin-polarised, light settings): 3.0 min (18 k-points) and 3.5 min (12 k-points) on 32 vCPUs (AMD EPYC).", "The learned potential PET-OMat, finite-difference Hessian to precondition DFT's relaxation, 3 runs (24 atoms): 10 to 11 s each on 4 vCPUs (AMD EPYC), summing to 32 s.", "VASP, optB88-vdW relaxation, 3 runs (24 atoms): from 7.5 min (48 k-points, 3 steps) to 9.0 min (12 k-points, 6 steps) on 32 vCPUs (AMD EPYC), summing to 25 min.", "VASP, optB88-vdW single point with band energies (24 atoms, 36 k-points, bands at 150 k-points): 17 min on 32 vCPUs (AMD EPYC).", "Together these used 26 vCPU-hours."]}}